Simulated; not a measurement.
{"formula": "Ba2GaSe4", "space_group": "P2_1/c", "property": "the band gap in LAK, TASK, mTASK or HLE17, semilocal stand-ins for a hybrid", "method": {"name": "a meta-GGA made for gaps, starting from the crystal as relaxed in r²SCAN+rVV10", "program": "VASP 6.6.1", "settings": {"functional": "TASK"}, "run_in": "TASK", "in_general": "Each meta-GGA is self-consistent on the ground state's structure and magnetic order, without spin–orbit coupling. Against measured gaps, our mean signed errors for s–p semiconductors and for insulators over 4.5 eV were: TASK +0.1 and −0.5 eV, mTASK +0.4 and +0.5, LAK −0.2 and −2.4, HLE17 −0.3 and −1.7, and r²SCAN −0.6 and −2.5. All were low for oxides with empty d shells, and TASK averaged −0.7 in oxides and fluorides. VASP gives the levels, and our own scripts find the band edges. Any check in GPAW calls Libxc through a wrapper of our own for LAK and HLE17, and makes some of its PAW files afresh."}, "structure": {"cell": {"a": 13.229, "b": 6.438, "c": 20.62, "beta": 104.36}, "sites": [["Ba", "4e", 0.0264, 0.2316, 0.1873], ["Ba", "4e", 0.1188, 0.2373, 0.4621], ["Ba", "4e", 0.3534, 0.7437, 0.451], ["Ba", "4e", 0.3929, 0.2353, 0.2839], ["Ga", "4e", 0.1964, 0.6826, 0.6], ["Ga", "4e", 0.3858, 0.1767, 0.5982], ["Se", "4e", 0.0809, 0.7264, 0.1653], ["Se", "4e", 0.1092, 0.7355, 0.4823], ["Se", "4e", 0.1868, 0.049, 0.3255], ["Se", "4e", 0.1879, 0.0795, 0.8248], ["Se", "4e", 0.2289, 0.1893, 0.1261], ["Se", "4e", 0.3727, 0.6953, 0.1161], ["Se", "4e", 0.3844, 0.2461, 0.4852], ["Se", "4e", 0.4571, 0.7354, 0.3214]], "relaxed_in": "r²SCAN+rVV10", "starting_structure": "a calculated one from the Materials Project"}, "values": {"band_gap_in_TASK_in_eV": 1.84, "excess_of_the_least_direct_gap_over_the_band_gap_in_TASK_in_eV": 0}, "notes_on_the_results": {"notes": ["Band gap in TASK, by VASP, on the structure that r²SCAN+rVV10 gave: 1.84 eV, direct, at the zone-boundary point k = (0, 0.5, 0). Here k is in the reciprocal axes of the conventional cell.", "Band gap in r²SCAN+rVV10 itself, by our DFT code in the ground state: 1.29 eV, direct, at the zone-boundary point k = (0, 0.5, 0)."]}, "run_times": {"this_calculation": ["VASP, TASK ground state and band-edge search (56 atoms, 8 k-points): 95 min on 60 vCPUs (Intel Xeon)."]}}